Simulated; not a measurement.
{"formula": "KBePO4", "space_group": "Pna2_1", "property": "Seebeck coefficient against doping and temperature", "of": {"carriers": "holes"}, "method": {"name": "Boltzmann equation at a constant relaxation time, on HSE06's bands with spin–orbit coupling, as our own script fitted them to its levels and r²SCAN's", "program": "The DFT code and BoltzTraP2 26.3.1", "known_error": "In our only tests with gaps over 1 eV in r²SCAN, on three oxides and TiCoSb, whose gaps reach 2.2 eV, it fell short of all 14 measured coefficients, typically by a third. Our checks add no k-points between the lines that a note describes, so a value can occasionally be off by several times what they show, above all where many bands cross near an edge, as in a supercell."}, "notes": ["Each mass is that of one parabolic band with as many holes and the same conductivity or Seebeck coefficient.", "The values without an axis are for grains of all orientations side by side.", "While one sign of carrier conducts, the coefficient depends on how the relaxation time changes with energy, and not on its length. The second set of values has scattering in proportion to the density of states, which in doped crystals missed measurements by more, nearly always falling short, and sometimes had the wrong sign.", "Doping only moves the Fermi level in the static crystal's bands, which is crude at 10²¹ per cm³. Phonon drag and polarons are left out, and whether the crystal can be so doped or so heated isn't calculated.", "The remaining notes are on the crystal's structure and ground state.", "The gap in r²SCAN is typically 20 to 30% too narrow, by our tests."], "caution": "Some of these results are doubtful; see the notes after them.", "values": {"net_doping_per_cm3": [1e+18, 1e+19, 1e+20, 1e+21], "seebeck_coefficient_microvolt_per_K": {"300 K": [666, 468, 274, 105], "600 K": [755, 557, 360, 171], "900 K": [803, 605, 407, 213]}, "seebeck_coefficient_with_scattering_by_density_of_states_microvolt_per_K": {"300 K": [608, 410, 216, 47], "600 K": [695, 497, 300, 112], "900 K": [752, 554, 356, 165]}, "seebeck_coefficient_by_axis_microvolt_per_K": {"a": {"300 K": [676, 478, 285, 121], "600 K": [772, 574, 376, 188], "900 K": [815, 617, 418, 223]}, "b": {"300 K": [649, 451, 256, 74], "600 K": [716, 517, 319, 122], "900 K": [754, 556, 358, 159]}, "c": {"300 K": [668, 470, 275, 99], "600 K": [762, 563, 366, 182], "900 K": [830, 632, 435, 246]}}, "conductivity_over_relaxation_time_1e18_per_ohm_m_s": {"300 K": [0.0079, 0.079, 0.77, 6.4], "600 K": [0.0054, 0.054, 0.53, 4.6], "900 K": [0.0039, 0.039, 0.38, 3.5]}, "conductivity_over_relaxation_time_by_axis_1e18_per_ohm_m_s": {"a": {"300 K": [0.013, 0.13, 1.3, 12], "600 K": [0.01, 0.1, 1.0, 9.2], "900 K": [0.0078, 0.078, 0.78, 7.2]}, "b": {"300 K": [0.0082, 0.082, 0.79, 5.7], "600 K": [0.0045, 0.045, 0.43, 3.3], "900 K": [0.0026, 0.026, 0.26, 2.1]}, "c": {"300 K": [0.0023, 0.023, 0.22, 1.9], "600 K": [0.0016, 0.016, 0.15, 1.3], "900 K": [0.0012, 0.012, 0.12, 1.1]}}, "fermi_level_below_the_valence_band_top_eV": {"300 K": [-0.14, -0.08, -0.01, 0.07], "600 K": [-0.34, -0.22, -0.1, 0.03], "900 K": [-0.57, -0.39, -0.21, -0.02]}, "conductivity_mass_in_electron_masses": {"300 K": [3.6, 3.6, 3.6, 4.4], "600 K": [5.2, 5.2, 5.3, 6.1], "900 K": [7.2, 7.3, 7.3, 8.1]}, "seebeck_mass_in_electron_masses": {"300 K": [3.8, 3.8, 3.8, 3.8], "600 K": [3.8, 3.8, 3.8, 3.7], "900 K": [3.7, 3.7, 3.7, 3.6]}, "highest_power_factor_over_relaxation_time_1e10_W_per_m_K2_s": {"300 K": 8.1, "600 K": 14, "900 K": 16}, "doping_at_that_power_factor_per_cm3": {"300 K": 5e+20, "600 K": 9e+20, "900 K": 1e+21}, "seebeck_coefficient_at_that_power_factor_microvolt_per_K": {"300 K": 155, "600 K": 180, "900 K": 213}, "gap_of_these_bands_eV": 7.21}, "structure": {"cell": {"a": 8.342, "b": 8.503, "c": 4.93}, "sites": [["K", "4a", 0.0019, 0.2133, 0], ["Be", "4a", 0.1836, 0.4113, 0.5112], ["P", "4a", 0.191, 0.5813, 0.0126], ["O", "4a", 0.009, 0.5914, 0.0126], ["O", "4a", 0.241, 0.2388, 0.6096], ["O", "4a", 0.2474, 0.043, 0.2255], ["O", "4a", 0.2486, 0.4513, 0.2085]], "relaxed_in": "r²SCAN", "starting_structure": "a measured one from the Crystallography Open Database"}, "ground_state": {"method": "r²SCAN", "program": "dft", "energy_above_hull_meV_per_atom": 0, "magnetic_order": "none"}, "notes_on_the_results": {"notes": ["The bands are r²SCAN's, corrected by a fit to HSE06's own levels at 38 k-points. Near the edges the fit misses a point that is left out of it by about 1 meV, on average.", "The bands have a gap of 7.21 eV, against a gap of 6.07 eV in r²SCAN with spin–orbit coupling.", "Within 0.3 eV of their top, the valence bands have maxima at Γ (one valley), at the zone-boundary point k = (0, 0, 0.5) (one valley, 0.14 eV lower), at the zone-boundary point k = (0, 0.5, 0) (one valley, in one spin–orbit branch, 0.16 eV lower), at the zone-boundary point k = (0.5, 0, 0) (one valley, in one spin–orbit branch, 0.20 eV lower) and further off at other points. Here k is in the reciprocal axes of the conventional cell. Valleys with a barrier of under 15 meV between them count as one. Where the coupling parts the spins, a valley that is named for a point may lie beside it. Where two bands cross, the interpolation can make the crossing look like a valley.", "The sums count the calculated bands' states within 1.2 eV of the band edges, with BoltzTraP2's limit on the Fermi function's argument (fd._FD_XMAX) set to 60. For the second set, our script finds the mean squared velocity at each energy in bins of 0.005 meV, on up to eight randomly shifted k-meshes.", "BoltzTraP2 interpolated the bands from 287 k-points that symmetry leaves distinct, and misses further points near the edges by about 1 meV. The crystal's lattice planes lie up to 8.5 Å apart, so each k-point near a band edge was put on a line of 16 across the zone, at right angles to those planes. As a check, the sums were repeated with lines of half as many, and with a Fourier series that is smoother from one line to the next, each time with other random shifts. That changes the given tables of Seebeck coefficients and conductivities by 2% or less, with a coefficient's size taken as at least 86 μV/K and at most 500.", "The highest power factor is sought among the dopings of 10¹⁷ to 10²¹ per cm³ that give the coefficient the carriers' own sign, and leave the Fermi level within 0.5 eV of the gap. At 900 K it is still rising at one of those limits."]}, "run_times": {"this_property": ["r²SCAN+SOC single point with band energies, 4 runs (28 atoms, 24 k-points): from 23 s (bands at 4 k-points) to 2.0 min (bands at 68 k-points) on 16 vCPUs (Intel Xeon), summing to 4.7 min.", "Gaussian-process model of a hybrid's correction to the bands, 3 runs: 1 to 2 s each on 4 vCPUs (AMD EPYC), summing to 4 s.", "HSE06+SOC single point with band energies, 3 runs (28 atoms, 12 k-points, light settings): from 2.5 min to 4.4 min (both of those: bands at 9 k-points) on 32 vCPUs (Intel Xeon), summing to 11 min.", "r²SCAN+SOC single point with band energies, 3 runs (28 atoms, 24 k-points, bands at 70 k-points): 97 s to 3.1 min each on 16 vCPUs (Intel Xeon), summing to 7.7 min.", "BoltzTraP2, band interpolation and Boltzmann transport, 3 runs (28 atoms, 28 bands): from 38 s to 44 s (both of those: 287 irreducible k-points) on 4 vCPUs (AMD EPYC), summing to 2.1 min.", "BoltzTraP2, band interpolation and search for valleys (28 atoms, 28 bands, 83 irreducible k-points): 4 s on 4 vCPUs (AMD EPYC).", "Together these used 9.4 vCPU-hours."]}}